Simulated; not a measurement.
{"material": "amorphous Mo₆₀Si₄₀", "nominal_atomic_percent": {"Mo": 60.0, "Si": 40.0}, "how_its_cells_were_made": "The learned potential PET-MAD-S 1.6 cooled 6 melts of about 100 atoms (starting temperature 2300 to 2400 K) at 25 to 27 K/ps, with its pressure corrected to DFT's, to 45% of their starting temperature, and then to 300 K in a few ps. VASP, in r²SCAN at one k-point, without spin, then relaxed each glass's atoms and volume at 0 K. So fast a quench leaves more disorder than a real glass has, and the composition may really crystallise or unmix.", "cell": "Number 2 of 6. One cell's values scatter about the glass's.", "atoms_in_the_cell": {"Mo": 60, "Si": 40}, "structure": {"method": "A learned potential's quench, relaxed in r²SCAN by VASP.", "cubic_cell_side_angstrom": 11.354, "positions_angstrom": {"Mo": [[1.52, 10.21, 4.3], [3.8, 9.12, 10.75], [8.97, 9.27, 8.05], [10.85, 4.05, 0.78], [1.57, 5.83, 1.42], [4.3, 0.64, 9.61], [8.01, 4.94, 8.24], [10.59, 5.83, 5.07], [4.52, 3.23, 6.12], [8.6, 2.18, 6.93], [8.5, 1.73, 3.92], [6.64, 3.6, 1.79], [3.35, 5.15, 8.3], [10.1, 6.64, 2.55], [8.86, 4.41, 2.82], [7.34, 7.26, 2.39], [1.86, 3.24, 6.4], [0.64, 3.66, 8.96], [6.09, 2.86, 8.19], [10.18, 4.34, 7.21], [0.31, 8.94, 1.76], [1.16, 8.28, 10.79], [4.29, 7.38, 6.21], [6.48, 9.59, 9.61], [6.74, 7.5, 7.12], [1.62, 2.48, 1.95], [2.99, 10.64, 2.29], [0.1, 7.99, 6.55], [7.25, 10.37, 3.64], [1.62, 6.84, 3.87], [6.15, 7.83, 11.35], [2.42, 3.15, 10.78], [9.14, 0.04, 1.31], [5.68, 5.42, 4.41], [7.39, 3.89, 5.6], [2.88, 4.01, 3.64], [7.19, 0.35, 8.17], [10.18, 10.9, 3.77], [11.02, 10.69, 6.3], [6.71, 1.23, 10.96], [6.41, 1.2, 5.45], [9.45, 1.96, 9.93], [2.16, 0.23, 0.01], [4.31, 1.88, 1.6], [3.62, 6.37, 10.95], [4.39, 6.46, 2.54], [4.91, 3.47, 10.63], [1.23, 1.08, 8.68], [3.32, 1.38, 4.39], [9.19, 8.57, 11.31], [5.98, 5.62, 9.57], [8.78, 8.53, 5.11], [11.07, 10.8, 10.63], [5.12, 9.17, 2.23], [10.52, 6.72, 9.11], [2.18, 7.73, 8.39], [4.43, 10.29, 5.26], [4.45, 9.77, 7.87], [0.54, 1.6, 4.36], [8.4, 5.75, 0.17]], "Si": [[1.02, 5.68, 7.28], [9.92, 0.24, 8.27], [7.17, 9.92, 0.95], [4.69, 7.52, 8.86], [1.41, 5.72, 10.08], [8.11, 6.2, 4.55], [0.52, 0.09, 1.94], [2.4, 9.03, 6.31], [8.54, 10.88, 10.23], [11.05, 8.46, 4.15], [0.36, 4.49, 3.25], [3.31, 2.62, 8.41], [4.93, 11.0, 0.49], [3.72, 4.32, 1.34], [5.62, 5.23, 7.07], [2.76, 8.13, 1.5], [8.69, 2.58, 0.92], [4.68, 0.82, 7.12], [6.9, 1.12, 2.07], [0.28, 1.89, 11.04], [1.94, 0.52, 6.31], [8.62, 11.16, 5.79], [5.14, 0.2, 3.25], [7.41, 3.64, 10.42], [9.14, 9.03, 2.46], [5.83, 5.55, 0.71], [5.38, 2.93, 3.79], [10.47, 2.1, 2.41], [9.83, 4.44, 9.89], [11.14, 1.93, 6.81], [3.44, 8.46, 3.95], [6.7, 9.89, 6.42], [3.13, 5.38, 5.63], [11.32, 9.16, 8.74], [2.26, 10.24, 9.15], [10.83, 6.64, 0.23], [6.06, 8.1, 4.49], [7.95, 7.34, 9.45], [9.19, 6.81, 6.96], [10.09, 3.36, 4.91]]}}, "density": {"method": "The volume that VASP's r²SCAN gave after the learned potential's quench.", "known_error": "Against 31 measured amorphous metals it was 3% high on average, and its root-mean-square error in a change was 9%.", "g_per_cm3": 7.8}, "resistivity": {"method": "Calculated by the Kubo–Greenwood formula, in r²SCAN without spin, by our plane-wave PAW DFT code, at 500 eV on a shifted 3×3×3 mesh. The formula's delta function is broadened to a half-width of 0.1 eV at 1/e of its height. The conductivity is averaged over the axes. The structure is VASP's relaxed one, with no thermal motion, so the temperature enters only by the Fermi function. Spin–orbit coupling, localisation beyond the cell, and a real sample's impurities, voids and surfaces are left out.", "known_error": "It narrowly missed our bar on 93 measured amorphous metals with under 40% of Mn, Fe and Co. It was about 10% low on average, and the root-mean-square error of the logarithm was 26% (32% among films), against 53% for one constant. By a split made afterwards, the 71 that are based on transition metals give 21% against 28%, with 83% of clearly different pairs in the right order, where our bar is 85%. All ten that measure over 300 µΩ cm came out at 0.4 to 0.7 of that. Only one of the 93 held nitrogen, and none was a boride or phosphide of an early transition metal.", "at_300_k_microohm_cm": 147.0, "at_other_broadenings_microohm_cm": {"0.05 eV": 146.0, "0.2 eV": 157.0, "0.4 eV": 158.0}, "notes_on_the_results": {"cautions": ["Among the checked alloys that were calculated at 100 to 200 µΩ cm, one constant did as well as this method (22%), so a small difference from another such alloy may not be real."]}}, "density_of_states": {"method": "Our sums over the same levels, in r²SCAN without spin, by our plane-wave PAW DFT code, each broadened by exp(−x²/s²) with s = 0.15 eV, and counting both spins.", "known_error": "It wasn't checked against measurements. A measured Sommerfeld coefficient is larger than the bare one, by the electrons' coupling to vibrations and spins.", "at_the_fermi_level_per_ev_and_atom": 0.61}, "run_times": ["r²SCAN ground state and Kubo–Greenwood sums in our DFT code (100 atoms): 184 s on 16 vCPUs (AMD EPYC)."]}